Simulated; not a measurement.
{"formula": "Dy3Os", "space_group": "Pnma", "property": "Mössbauer parameters", "of": {"nucleus": "189Os"}, "method": {"name": "r²SCAN", "program": "our DFT code", "known_error": "These runs use's own PAW data, which differ from the ground state's."}, "notes": ["The parameters are for atoms at rest. Velocities are for the γ ray of 36.2 keV. The coupling is eQVzz, for the ground level's tabulated quadrupole moment Q of +860 mb (Stone, IAEA, INDC(NDS)-0833, 2021).", "The isomer shift is against a source of ¹⁸⁹Ir, from the density at the nucleus by a straight line that is fitted to the measured shifts of 5 sites. So few sites, none of them in an alloy, make the known error itself unsure, and three of them are complex ions, which we calculated in salts of our own choice. We haven't compared this nucleus's calculated couplings with measured ones. Any hyperfine field from the 4f moments of Dy is left out.", "Spin–orbit coupling is left out, which can move the gradients at and beside Os. In our tests it moved some heavy elements' by next to nothing, and Bi's in Bi₂Se₃ by over half.", "The remaining notes are on the crystal's structure and ground state.", "Dy is calculated as trivalent, with its 4f electrons held in the core, so their moment and levels are left out. Its PAW file is pslibrary's, regenerated with an added f projector that was set by agreement with VASP.", "The ground state's values with spin–orbit coupling are our DFT code's without it, plus the changes that VASP finds in r²SCAN, since our DFT code can't add it with our PAW files that hold 4f electrons in the core."], "values": {"sites": {"Os": {"isomer_shift_mm_per_s": -2.38, "quadrupole_coupling_mm_per_s": 10.0, "Vzz_1e21_V_per_m2": 14.0, "asymmetry": 0.08, "Vzz_axis": "at 16° to its shortest bond (to Dy)"}}}, "structure": {"cell": {"a": 7.348, "b": 9.024, "c": 6.325}, "sites": [["Dy", "4c", 0.0423, 0.25, 0.129], ["Dy", "8d", 0.1739, 0.0637, 0.6696], ["Os", "4c", 0.3845, 0.25, 0.9639]], "relaxed_in": "r²SCAN", "starting_structure": "a calculated one from the Materials Project"}, "ground_state": {"method": "r²SCAN", "program": "our DFT code", "energy_above_hull_meV_per_atom": null, "magnetic_order_without_4f_moments": null}, "notes_on_the_results": {"notes": ["By Löwdin's projections in our DFT code, Os's d orbitals hold 7.30 electrons, and dxy + dx²−y² − (dxz + dyz)/2 − dz² is −0.03, with z along the axis of Vzz. These counts move charge from anions to cations, so they compare only between sites with like neighbours, and to about 0.03 electron. A positive imbalance makes Vzz more positive, but uneven p orbitals, which aren't counted, often outweigh it.", "The remaining notes are on the crystal's structure and ground state.", "We don't give the energy above the hull, which is in doubt."]}, "run_times": {"this_property": ["Our DFT code, r²SCAN single point with electric field gradients (16 atoms, 420 k-points): 3.3 min on 4 vCPUs (Intel Xeon).", "Our DFT code, r²SCAN single point with electric field gradients on a coarser k-mesh as a check (16 atoms, 240 k-points): 56 s on 4 vCPUs (Intel Xeon).", "Our DFT code, r²SCAN single point (16 atoms, 240 k-points): 22 s on 16 vCPUs (AMD EPYC).", "Together these used 23 vCPU-minutes."]}}